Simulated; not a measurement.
{"film": "amorphous Ga–Zn oxide (Ga:Zn = 1:2)", "defect": "an oxygen vacancy", "method": "Plane-wave PAW DFT in VASP 6.6.1, with the potentials In_d, Ga_d_GW, Zn, O and H, at 450 eV, in a periodic amorphous cell of about 72 metal atoms, made self-consistent at the one k-point (¼, ¼, ¼). Each run begins with a rough one in PBEsol, which in a charged cell gives a BRMIX warning, as it starts from neutral atoms. Every run is a single point at a structure that r²SCAN relaxed in our DFT code, in a cell that a learned potential had quenched. A defect's structure is a minimum from a search about one site. It needn't be the lowest there, nor its charge the stable one. The cell has one defect for about 100 O, and a uniform background cancels any charge. Its O are matched to the perfect film's by the least movement, which also names any vacant site, and a distance from the defect is from the nearest of that site and its H. The O K edge is the absorption of X-rays by one O's 1s electron, in the dipole approximation, as the mean of three polarisations. The cell is made self-consistent, without spin, with a whole 1s electron or half of one taken from that O and from the cell, in the meta-GGA r²SCAN or LAK. With that density held, the empty levels are found at four special k-points. A line's energy is its level, plus the cost in total energy of the whole hole in the same functional, plus one constant for each method, which puts crystalline ZnO's highest peak at 537.6 eV, the median of seven published spectra, which span 1.1 eV. Lines are Gaussians, 1 eV wide at half height, and there are no vibrations or excitations of a second electron. Everything is for 528 to 548 eV. The edge is where the cross-section first reaches 0.25 Mb, the mean energy is weighted by it, and a peak is a maximum that stands out by 3% of the highest. An initial-state shift is the depth of r²SCAN's 1s level with no hole, less the mean in the perfect cell. For that, the levels of the half of the atoms that lie furthest from the defect are aligned with the perfect cell's. The O is the hydroxyl's, or at a vacancy the one within 4 Å whose level the vacancy changes most, up or down. It's compared with the O at the same site of the perfect film. A film's spectrum would be the mean over all its O. In, Ga and Zn count as bonded to O within 2.65, 2.35 and 2.5 Å, and to H within 2.45, 2.2 and 2.25, and H to O within 1.3.", "film's_making": "The film is modelled by 7 cubic, periodic and stoichiometric cells of 156 atoms, with no surface and no hydrogen of their own. A learned potential cooled each from a melt, at 30 K/ps from 1,900 to 700 K, at no pressure. Most compositions were cooled more slowly, but those like this one then tend to crystallise. 1 more of this film's cells was dropped for beginning to crystallise. r²SCAN relaxed the cells to zero pressure, though a cube keeps a shear stress of about 1 GPa, and aged them: it put a vacancy (neutral, and +2) or a proton at each O, or a hydride beside each metal atom, relaxed, undid that and relaxed again, and kept any form that was over 0.04 eV lower with no O–O or metal–metal bond. A wider search can still find lower ones. A sputtered or ALD film isn't made so, and its structure may differ.", "known_errors": "At three sites in r²SCAN with a whole hole, a 3×3×3 mesh in place of the four k-points changed the cross-section by 1% on average, and moved the edge and peaks by at most 0.1 eV, though a faint peak can come or go. No larger cell was tried, and no second code has repeated a spectrum.", "lab_check": "Six measured peaks of crystalline β-Ga₂O₃, In₂O₃ and Mg(OH)₂ were compared with our nearest ones. On the scale that we had fixed beforehand, from the highest peaks of ZnO and MgO, r²SCAN's with a whole hole were 1.0 eV off on average, or 30% of the peaks' spacing, which misses our bar of 15%. That matched different peaks of MgO, so after seeing the spectra we set the scale here on ZnO alone. On it the miss is 0.5 eV (15%) with a whole hole in either functional, which is no fresh test. Half a hole does as well on the oxides, but gives no separate first peak in the hydroxide. The heights weren't checked, and we found no measured spectrum of a film like these or of a defect.", "series": "O K edges: oxygen vacancies in amorphous Ga–Zn oxide (Ga:Zn = 1:2)", "cell": {"name": "cell 6, site 147", "atoms_with_no_defect": "Ga24 Zn48 O84", "side_Å": 12.54, "film's_density_g/cm³": 5.14}, "charge": "0", "metals_about_the_vacant_site_in_the_perfect_film": "GaZn2", "atoms_within_4_Å_of_the_defect_or_described_below,_by_their_numbers_in_this_cell,_xyz_in_Å": "the vacant site: 0.00 0.00 0.00; Ga 21: 0.44 -1.25 -0.68; Zn 35: -1.42 0.36 -0.36; Zn 32: -0.12 0.51 2.00; O 92: 2.00 -1.64 0.29; O 135: -1.84 1.25 1.36; O 125: 1.03 -1.28 -2.52; O 152: -2.85 -0.94 -0.29; O 142: -0.69 -2.80 -1.00; O 94: 2.63 1.58 0.22; O 84: -2.12 1.77 -1.58; Ga 4: 3.11 -0.14 0.79; Zn 57: -0.45 2.65 -2.05; O 114: 0.33 2.35 2.46; Ga 16: -2.32 -2.54 0.47; Zn 55: 1.54 2.95 1.01; O 128: -0.12 3.50 0.09; O 110: -0.34 -0.72 3.44; Zn 48: 1.22 0.50 -3.36; Ga 7: -1.33 3.06 1.47; O 96: 2.65 -0.03 2.55; Zn 26: -0.64 -2.24 -2.93; O 102: 1.48 2.41 -2.46; Zn 34: -3.31 0.12 2.02; Ga 5: 3.02 2.05 -1.52; O 108: -1.08 -3.50 1.52", "O": "atom 135", "is": "the most changed O within 4 Å", "neighbours_(and_how_many_O_each_metal_has)": "Ga at 1.88 Å (5 O), Zn at 1.97 Å (4 O), Zn at 1.98 Å (3 O), Zn at 1.98 Å (3 O)", "from_the_defect_Å": 2.61, "in_the_perfect_film": "Ga at 1.86 Å (5 O), Zn at 1.95 Å (4 O), Zn at 1.97 Å (4 O), Zn at 2.05 Å (4 O)", "moved_from_there_Å": 0.16, "initial-state_shift_in_r²SCAN_eV": 0.06, "of_which_the_change_from_the_perfect_film_eV": 0.37, "absorption_in_the_perfect_film": {"cross-section_in_Mb_at_every_0.5_eV_from_528_eV": {"r²SCAN, whole hole": "0.00 0.00 0.00 0.00 0.00 0.00 0.01 0.03 0.08 0.15 0.25 0.39 0.56 0.67 0.73 0.79 0.99 1.43 1.78 1.66 1.22 0.79 0.59 0.51 0.50 0.56 0.56 0.52 0.51 0.47 0.38 0.31 0.29 0.27 0.25 0.22 0.22 0.25 0.28 0.31 0.33", "r²SCAN, half a hole": "0.00 0.00 0.00 0.00 0.00 0.01 0.03 0.07 0.11 0.17 0.25 0.35 0.44 0.51 0.53 0.56 0.71 1.15 1.76 2.02 1.69 1.25 0.94 0.73 0.70 0.76 0.79 0.77 0.74 0.64 0.49 0.42 0.38 0.34 0.29 0.28 0.28 0.31 0.33 0.34 0.38", "LAK, whole hole": "0.00 0.00 0.00 0.00 0.00 0.00 0.01 0.04 0.08 0.15 0.25 0.39 0.54 0.64 0.69 0.78 1.02 1.44 1.72 1.57 1.13 0.73 0.56 0.49 0.49 0.55 0.56 0.52 0.50 0.45 0.36 0.29 0.28 0.26 0.24 0.22 0.23 0.25 0.28 0.29 0.32"}, "peaks_in_eV_(and_Mb)": {"r²SCAN, whole hole": "537.1 (1.80), 540.7 (0.57)", "r²SCAN, half a hole": "537.4 (2.03), 541.0 (0.79)", "LAK, whole hole": "537.1 (1.73), 540.7 (0.56)"}, "edge_eV": {"r²SCAN, whole hole": 533.01, "r²SCAN, half a hole": 533.0, "LAK, whole hole": 533.0}, "mean_energy_eV": {"r²SCAN, whole hole": 538.72, "r²SCAN, half a hole": 539.21, "LAK, whole hole": 538.7}}, "absorption_with_the_defect": {"cross-section_in_Mb_at_every_0.5_eV_from_528_eV": {"r²SCAN, whole hole": "0.00 0.00 0.00 0.00 0.00 0.00 0.03 0.12 0.25 0.28 0.31 0.39 0.47 0.60 0.73 0.75 0.82 1.13 1.50 1.48 1.16 0.88 0.70 0.63 0.60 0.60 0.58 0.51 0.46 0.44 0.40 0.34 0.33 0.33 0.32 0.29 0.26 0.27 0.29 0.31 0.31", "r²SCAN, half a hole": "0.00 0.00 0.00 0.00 0.00 0.02 0.08 0.22 0.29 0.30 0.33 0.36 0.43 0.52 0.58 0.59 0.70 1.01 1.47 1.71 1.51 1.16 0.95 0.86 0.81 0.80 0.77 0.73 0.66 0.60 0.51 0.46 0.43 0.41 0.37 0.34 0.32 0.33 0.35 0.34 0.35", "LAK, whole hole": "0.00 0.00 0.00 0.00 0.00 0.00 0.04 0.15 0.24 0.26 0.30 0.37 0.45 0.61 0.73 0.74 0.84 1.17 1.47 1.37 1.07 0.81 0.65 0.60 0.59 0.59 0.57 0.49 0.45 0.43 0.38 0.33 0.32 0.33 0.32 0.28 0.27 0.27 0.29 0.30 0.30"}, "peaks_in_eV_(and_Mb)": {"r²SCAN, whole hole": "537.2 (1.55)", "r²SCAN, half a hole": "537.5 (1.71)", "LAK, whole hole": "537.1 (1.49)"}, "edge_eV": {"r²SCAN, whole hole": 532.03, "r²SCAN, half a hole": 531.62, "LAK, whole hole": 532.33}, "mean_energy_eV": {"r²SCAN, whole hole": 538.81, "r²SCAN, half a hole": 539.16, "LAK, whole hole": 538.79}}, "change_from_the_perfect_film_eV": {"edge": {"r²SCAN, whole hole": -0.98, "r²SCAN, half a hole": -1.38, "LAK, whole hole": -0.67}, "mean energy": {"r²SCAN, whole hole": 0.1, "r²SCAN, half a hole": -0.05, "LAK, whole hole": 0.09}}, "run_times": ["r²SCAN ground state, with core levels and field gradients, in VASP, 2 runs (155 to 156 atoms): 522 to 534 s each on 16 vCPUs (AMD EPYC, Intel Xeon).", "r²SCAN single point with a core hole, and its absorption at that density, in VASP, 2 runs (155 to 156 atoms): 1,226 to 2,241 s each on 16 vCPUs (AMD EPYC).", "r²SCAN single point with half a core hole, and its absorption at that density, in VASP, 2 runs (155 to 156 atoms): 1,143 to 1,394 s each on 16 vCPUs (Intel Xeon).", "LAK single point with a core hole, and its absorption at that density, in VASP, 2 runs (155 to 156 atoms): 1,598 to 1,999 s each on 16 vCPUs (AMD EPYC).", "LAK ground state, with core levels and field gradients, in VASP, 2 runs (155 to 156 atoms): 619 to 674 s each on 16 vCPUs (AMD EPYC)."]}